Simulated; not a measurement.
{"series": "Ions by the loss of X from SHX, in the gas", "what_changes": "the ligand X", "about": "These values are gathered from the members' own records, and the series may have further members that aren't given here. A pair of members is compared in the methods that have both. The methods disagree on it if two put it in opposite orders, each by more than any stated margin, and it's otherwise too close to tell if one is within that margin. Signs are counted likewise. A percentage is null where the mean size is within the margin. Agreement between methods doesn't show that they're right.", "quantities": [{"quantity": "the threshold at 0 K of dissociative attachment, with the electron on what is lost, in eV", "methods_and_checks": ["A threshold is the least energy that an electron has to bring for the parts at rest, with no barrier or resonance calculated, and a negative one means that the step gives out energy. Single points in PySCF, in a triple-zeta basis with diffuse functions (quadruple zeta for CCSD(T)), on ωB97X-D3(BJ) structures, with a shared spin–orbit shift and, unless the value is vertical, zero-point energy. A member may never have been made. Each ion has the lowest form that any start reached. Other isomers weren't searched for, and may lie lower. Thresholds of attachment aren't checked against measurements."], "members": [{"member": "e⁻ + H2S → SH + H⁻ (X = H)", "ωB97M-V": 3.1, "PBE0-D3(BJ)": 3.17, "r²SCAN-D4": 3.09, "B2GP-PLYP-D3(BJ)": 3.22, "CCSD(T)": 3.12}, {"member": "e⁻ + SH(NMe2) → SH + NMe2⁻ (X = NMe2, dimethylamido)", "ωB97M-V": 2.07, "PBE0-D3(BJ)": 2.04, "r²SCAN-D4": 1.86, "B2GP-PLYP-D3(BJ)": 1.99, "CCSD(T)": 2.01}, {"member": "e⁻ + SH(NEtMe) → SH + NEtMe⁻ (X = NEtMe, ethylmethylamido)", "ωB97M-V": 1.94, "PBE0-D3(BJ)": 1.92, "r²SCAN-D4": 1.74, "B2GP-PLYP-D3(BJ)": 1.86, "CCSD(T)": 1.88}, {"member": "e⁻ + SH(NEt2) → SH + NEt2⁻ (X = NEt2, diethylamido)", "ωB97M-V": 1.85, "PBE0-D3(BJ)": 1.83, "r²SCAN-D4": 1.64, "B2GP-PLYP-D3(BJ)": 1.76, "CCSD(T)": 1.77}, {"member": "e⁻ + SH(OMe) → SH + OCH3⁻ (X = OMe, methoxo)", "ωB97M-V": 1.07, "PBE0-D3(BJ)": 1.02, "r²SCAN-D4": 0.91, "B2GP-PLYP-D3(BJ)": 0.96, "CCSD(T)": 0.99}, {"member": "e⁻ + SH(OEt) → SH + OEt⁻ (X = OEt, ethoxo)", "ωB97M-V": 0.98, "PBE0-D3(BJ)": 0.93, "r²SCAN-D4": 0.8, "B2GP-PLYP-D3(BJ)": 0.87, "CCSD(T)": 0.89}, {"member": "e⁻ + SH(OiPr) → SH + OiPr⁻ (X = OiPr, isopropoxo)", "ωB97M-V": 0.9, "PBE0-D3(BJ)": 0.86, "r²SCAN-D4": 0.72, "B2GP-PLYP-D3(BJ)": 0.77, "CCSD(T)": 0.79}], "agreement": {"margin": 0.05, "all methods": {"on_each_member's_sign": {"agree": 7, "disagree": 0}, "on_each_pair's_order": {"agree": 21, "disagree": 0}}, "PBE0-D3(BJ) against ωB97M-V": {"on_each_member's_sign": {"agree": 7, "disagree": 0}, "on_each_pair's_order": {"agree": 21, "disagree": 0}, "mean_difference": -0.02, "mean_absolute_difference_as_percent_of_the_mean_size": 2.4, "mean_absolute_difference_in_changes_between_members_as_percent_of_their_mean_size": 4.6}, "r²SCAN-D4 against ωB97M-V": {"on_each_member's_sign": {"agree": 7, "disagree": 0}, "on_each_pair's_order": {"agree": 21, "disagree": 0}, "mean_difference": -0.164, "mean_absolute_difference_as_percent_of_the_mean_size": 9.7, "mean_absolute_difference_in_changes_between_members_as_percent_of_their_mean_size": 7.5}, "B2GP-PLYP-D3(BJ) against ωB97M-V": {"on_each_member's_sign": {"agree": 7, "disagree": 0}, "on_each_pair's_order": {"agree": 21, "disagree": 0}, "mean_difference": -0.0686, "mean_absolute_difference_as_percent_of_the_mean_size": 6.0, "mean_absolute_difference_in_changes_between_members_as_percent_of_their_mean_size": 8.7}, "CCSD(T) against ωB97M-V": {"on_each_member's_sign": {"agree": 7, "disagree": 0}, "on_each_pair's_order": {"agree": 21, "disagree": 0}, "mean_difference": -0.0657, "mean_absolute_difference_as_percent_of_the_mean_size": 4.2, "mean_absolute_difference_in_changes_between_members_as_percent_of_their_mean_size": 4.9}}}, {"quantity": "the threshold at 0 K of dissociative ionisation, in eV", "methods_and_checks": ["A threshold is the least energy that an electron has to bring for the parts at rest, with no barrier or resonance calculated, and a negative one means that the step gives out energy. Single points in PySCF, in a triple-zeta basis with diffuse functions (quadruple zeta for CCSD(T)), on ωB97X-D3(BJ) structures, with a shared spin–orbit shift and, unless the value is vertical, zero-point energy. A member may never have been made. Each ion has the lowest form that any start reached. Other isomers weren't searched for, and may lie lower. The check that follows covers only the members that are marked as within it. On 16 measured thresholds of dissociative ionisation (of halomethanes, three hydrides and three carbonyls), ωB97M-V is off by a mean of 0.25 eV (2.1%), which passes the limit of 3% that was set beforehand, as do its trends."], "members": [{"member": "e⁻ + H2S → SH⁺ + H + 2 e⁻ (X = H)", "ωB97M-V": 14.25, "PBE0-D3(BJ)": 14.11, "r²SCAN-D4": 14.14, "B2GP-PLYP-D3(BJ)": 14.02, "CCSD(T)": 14.19}, {"member": "e⁻ + SH(NMe2) → SH⁺ + NMe2 + 2 e⁻ (X = NMe2, dimethylamido)", "ωB97M-V": 12.92, "PBE0-D3(BJ)": 12.79, "r²SCAN-D4": 12.64, "B2GP-PLYP-D3(BJ)": 12.74, "CCSD(T)": 12.87}, {"member": "e⁻ + SH(NEtMe) → SH⁺ + NEtMe + 2 e⁻ (X = NEtMe, ethylmethylamido)", "ωB97M-V": 12.9, "PBE0-D3(BJ)": 12.77, "r²SCAN-D4": 12.62, "B2GP-PLYP-D3(BJ)": 12.72, "CCSD(T)": 12.85}, {"member": "e⁻ + SH(NEt2) → SH⁺ + NEt2 + 2 e⁻ (X = NEt2, diethylamido)", "ωB97M-V": 12.89, "PBE0-D3(BJ)": 12.77, "r²SCAN-D4": 12.61, "B2GP-PLYP-D3(BJ)": 12.72, "CCSD(T)": 12.85}, {"member": "e⁻ + SH(OMe) → SH⁺ + OCH3 + 2 e⁻ (X = OMe, methoxo)", "ωB97M-V": 12.92, "PBE0-D3(BJ)": 12.75, "r²SCAN-D4": 12.67, "B2GP-PLYP-D3(BJ)": 12.75, "CCSD(T)": 12.88}, {"member": "e⁻ + SH(OEt) → SH⁺ + OEt + 2 e⁻ (X = OEt, ethoxo)", "note": "OEt keeps 1 imaginary mode, of up to 64i cm⁻¹, which pushing the atoms that way didn't remove.", "ωB97M-V": 12.92, "PBE0-D3(BJ)": 12.75, "r²SCAN-D4": 12.67, "B2GP-PLYP-D3(BJ)": 12.76, "CCSD(T)": 12.89}, {"member": "e⁻ + SH(OiPr) → SH⁺ + OiPr + 2 e⁻ (X = OiPr, isopropoxo)", "ωB97M-V": 13.01, "PBE0-D3(BJ)": 12.84, "r²SCAN-D4": 12.76, "B2GP-PLYP-D3(BJ)": 12.84, "CCSD(T)": 12.97}], "agreement": {"margin": 0.05, "all methods": {"on_each_member's_sign": {"agree": 7, "disagree": 0}, "on_each_pair's_order": {"agree": 10, "disagree": 0, "too_close_to_tell": 11}}, "PBE0-D3(BJ) against ωB97M-V": {"on_each_member's_sign": {"agree": 7, "disagree": 0}, "on_each_pair's_order": {"agree": 10, "disagree": 0, "too_close_to_tell": 11}, "mean_difference": -0.147, "mean_absolute_difference_as_percent_of_the_mean_size": 1.1, "mean_absolute_difference_in_changes_between_members_as_percent_of_their_mean_size": 6.3}, "r²SCAN-D4 against ωB97M-V": {"on_each_member's_sign": {"agree": 7, "disagree": 0}, "on_each_pair's_order": {"agree": 11, "disagree": 0, "too_close_to_tell": 10}, "mean_difference": -0.243, "mean_absolute_difference_as_percent_of_the_mean_size": 1.9, "mean_absolute_difference_in_changes_between_members_as_percent_of_their_mean_size": 14.0}, "B2GP-PLYP-D3(BJ) against ωB97M-V": {"on_each_member's_sign": {"agree": 7, "disagree": 0}, "on_each_pair's_order": {"agree": 11, "disagree": 0, "too_close_to_tell": 10}, "mean_difference": -0.18, "mean_absolute_difference_as_percent_of_the_mean_size": 1.4, "mean_absolute_difference_in_changes_between_members_as_percent_of_their_mean_size": 5.6}, "CCSD(T) against ωB97M-V": {"on_each_member's_sign": {"agree": 7, "disagree": 0}, "on_each_pair's_order": {"agree": 11, "disagree": 0, "too_close_to_tell": 10}, "mean_difference": -0.0443, "mean_absolute_difference_as_percent_of_the_mean_size": 0.3, "mean_absolute_difference_in_changes_between_members_as_percent_of_their_mean_size": 2.8}}}, {"quantity": "the threshold at 0 K of dissociative attachment, with the electron on what remains, in eV", "methods_and_checks": ["A threshold is the least energy that an electron has to bring for the parts at rest, with no barrier or resonance calculated, and a negative one means that the step gives out energy. Single points in PySCF, in a triple-zeta basis with diffuse functions (quadruple zeta for CCSD(T)), on ωB97X-D3(BJ) structures, with a shared spin–orbit shift and, unless the value is vertical, zero-point energy. A member may never have been made. Each ion has the lowest form that any start reached. Other isomers weren't searched for, and may lie lower. Thresholds of attachment aren't checked against measurements."], "members": [{"member": "e⁻ + H2S → SH⁻ + H (X = H)", "ωB97M-V": 1.59, "PBE0-D3(BJ)": 1.56, "r²SCAN-D4": 1.56, "B2GP-PLYP-D3(BJ)": 1.55, "CCSD(T)": 1.59}, {"member": "e⁻ + SH(NMe2) → SH⁻ + NMe2 (X = NMe2, dimethylamido)", "ωB97M-V": 0.27, "PBE0-D3(BJ)": 0.24, "r²SCAN-D4": 0.06, "B2GP-PLYP-D3(BJ)": 0.27, "CCSD(T)": 0.27}, {"member": "e⁻ + SH(NEtMe) → SH⁻ + NEtMe (X = NEtMe, ethylmethylamido)", "ωB97M-V": 0.24, "PBE0-D3(BJ)": 0.22, "r²SCAN-D4": 0.04, "B2GP-PLYP-D3(BJ)": 0.25, "CCSD(T)": 0.26}, {"member": "e⁻ + SH(NEt2) → SH⁻ + NEt2 (X = NEt2, diethylamido)", "ωB97M-V": 0.24, "PBE0-D3(BJ)": 0.22, "r²SCAN-D4": 0.03, "B2GP-PLYP-D3(BJ)": 0.25, "CCSD(T)": 0.25}, {"member": "e⁻ + SH(OMe) → SH⁻ + OCH3 (X = OMe, methoxo)", "ωB97M-V": 0.27, "PBE0-D3(BJ)": 0.2, "r²SCAN-D4": 0.09, "B2GP-PLYP-D3(BJ)": 0.28, "CCSD(T)": 0.29}, {"member": "e⁻ + SH(OEt) → SH⁻ + OEt (X = OEt, ethoxo)", "note": "OEt keeps 1 imaginary mode, of up to 64i cm⁻¹, which pushing the atoms that way didn't remove.", "ωB97M-V": 0.26, "PBE0-D3(BJ)": 0.2, "r²SCAN-D4": 0.09, "B2GP-PLYP-D3(BJ)": 0.29, "CCSD(T)": 0.3}, {"member": "e⁻ + SH(OiPr) → SH⁻ + OiPr (X = OiPr, isopropoxo)", "ωB97M-V": 0.35, "PBE0-D3(BJ)": 0.3, "r²SCAN-D4": 0.18, "B2GP-PLYP-D3(BJ)": 0.37, "CCSD(T)": 0.37}], "agreement": {"margin": 0.05, "all methods": {"on_each_member's_sign": {"agree": 5, "disagree": 0, "too_close_to_tell": 2}, "on_each_pair's_order": {"agree": 11, "disagree": 0, "too_close_to_tell": 10}}, "PBE0-D3(BJ) against ωB97M-V": {"on_each_member's_sign": {"agree": 7, "disagree": 0}, "on_each_pair's_order": {"agree": 11, "disagree": 0, "too_close_to_tell": 10}, "mean_difference": -0.04, "mean_absolute_difference_as_percent_of_the_mean_size": 8.7, "mean_absolute_difference_in_changes_between_members_as_percent_of_their_mean_size": 5.8}, "r²SCAN-D4 against ωB97M-V": {"on_each_member's_sign": {"agree": 5, "disagree": 0, "too_close_to_tell": 2}, "on_each_pair's_order": {"agree": 11, "disagree": 0, "too_close_to_tell": 10}, "mean_difference": -0.167, "mean_absolute_difference_as_percent_of_the_mean_size": 36.3, "mean_absolute_difference_in_changes_between_members_as_percent_of_their_mean_size": 15.2}, "B2GP-PLYP-D3(BJ) against ωB97M-V": {"on_each_member's_sign": {"agree": 7, "disagree": 0}, "on_each_pair's_order": {"agree": 11, "disagree": 0, "too_close_to_tell": 10}, "mean_difference": 0.00571, "mean_absolute_difference_as_percent_of_the_mean_size": 3.7, "mean_absolute_difference_in_changes_between_members_as_percent_of_their_mean_size": 5.8}, "CCSD(T) against ωB97M-V": {"on_each_member's_sign": {"agree": 7, "disagree": 0}, "on_each_pair's_order": {"agree": 11, "disagree": 0, "too_close_to_tell": 10}, "mean_difference": 0.0157, "mean_absolute_difference_as_percent_of_the_mean_size": 3.4, "mean_absolute_difference_in_changes_between_members_as_percent_of_their_mean_size": 4.0}}}]}